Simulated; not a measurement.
{"material": "amorphous Si₅₀Mg₃₂B₁₈ oxynitride with 6% N", "family": "silicate glasses and oxynitrides", "design": {"base": "Si", "second": "B", "second_percent": 18, "third": "Mg", "third_percent": 32, "fourth": null, "fourth_percent": 0, "nitrogen": 6}, "nominal_atomic_percent": {"B": 7.08, "Mg": 12.58, "N": 3.64, "O": 57.05, "Si": 19.66}, "method": "One cell of this glass, which learned potentials quenched from the melt and DFT then relaxed. One cell's values scatter about the glass's. Springs kept the hot anions from pairing. So fast a quench leaves more disorder than a real glass has, and the composition may really crystallise or unmix. VASP then calculated the cells in r²SCAN+rVV10 at one k-point, without spin. A cell counts as relaxed if no force is over 0.15 eV/Å. A learned potential proposes how the ions follow a strain or a field, and directions in which it slides are pinned. That can leave one cell's modulus a fifth too high. The moduli are Voigt's averages, an upper bound. Neighbours are counted within 1.32 times the cation's usual distance to its three nearest anions, and their means are over the cations. The mean bond length averages each kind of bond's median. The formation energy is from the elements' crystals and molecules, whose runs had their own cutoff and k-meshes, with no correction. The electrons' responses are plain r²SCAN's. The spectrum is of independent electrons on a finer mesh, with the empty bands raised by HSE06's shift. Tauc's line is fitted where α is 30,000 to 200,000 per cm, and no gap is given where it ends well below the cells' lowest transitions. The index is at 633 nm, from ε∞ in a finite field, with that spectrum's dispersion.", "check_against_measurements": {"summary": "Against measurements on dense films and bulk glasses of oxides and oxynitrides, this method's mean error, and its root-mean-square error in a change, were: density 1% low and 5% (45 cases); Young's modulus 18% low and 21% (29 cases); index 1% high and 3% (34 cases); dielectric constant κ 3% low and 37% (76 cases); Tauc gap 13% low and 23% (31 cases, and 1 with no value). Over amorphous materials of all sorts, they were 1% high and 2% for 50 bond lengths, and 1% high and 13% for 53 coordination numbers. No formation energy or thermal conductivity was compared.", "properties": {"density": {"bar": "met", "least_change_taken_as_resolved": "12%"}, "Young's modulus": {"bar": "missed, with an error in a change of 21% (23% among films), against a bar of 11% and 64% for predicting no change", "least_change_taken_as_resolved": "26%"}, "refractive index": {"bar": "missed, with an error in a change of 4.1% among films, against a bar of 3.5% and 19% for predicting no change", "least_change_taken_as_resolved": "7%"}, "dielectric constant κ": {"bar": "missed, with an error in a change of 37% (45% among films), against a bar of 15% and 90% for predicting no change", "least_change_taken_as_resolved": "57%"}, "Tauc gap": {"bar": "missed, with an error in a change of 23%, against a bar of 9% and 39% for predicting no change", "least_change_taken_as_resolved": "26%"}, "mean bond length": {"bar": "missed, with an error in a change of 2.7% among films, against a bar of 2% and 22% for predicting no change", "least_change_taken_as_resolved": "4%"}, "mean coordination number": {"bar": "missed, with an error in a change of 13% (15% among films), against a bar of 10% and 69% for predicting no change", "least_change_taken_as_resolved": "17%"}}}, "atoms_in_the_cell": {"B": 6, "Mg": 13, "N": 4, "O": 56, "Si": 20}, "density_g_per_cm3": 2.716, "youngs_modulus_gpa": 94.26, "mean_coordination": 4.231, "mean_bond_length_angstrom": 1.779, "formation_energy_ev_per_atom": -2.769, "bulk_modulus_gpa": 58.031, "shear_modulus_gpa": 38.34, "failures": [], "structure_from_the_learned_potential": {"cubic_cell_side_angstrom": 10.527, "positions_angstrom": {"B": [[1.669, 2.984, 5.444], [3.378, 7.839, 3.101], [10.052, 2.131, 0.082], [2.72, 1.398, 10.526], [2.285, 10.238, 8.657], [0.164, 6.206, 2.66]], "Mg": [[5.863, 0.799, 1.887], [2.481, 3.114, 8.597], [0.953, 3.537, 3.125], [2.864, 4.452, 0.711], [9.5, 4.33, 4.789], [8.505, 3.461, 2.265], [2.235, 8.566, 5.811], [3.512, 1.614, 5.85], [5.347, 7.45, 6.192], [6.355, 7.59, 3.542], [3.885, 7.527, 8.828], [3.66, 9.367, 0.598], [2.663, 0.482, 3.101]], "N": [[4.925, 4.845, 0.822], [0.143, 8.874, 5.697], [4.356, 6.746, 2.839], [3.943, 4.803, 8.029]], "O": [[9.698, 6.396, 5.577], [6.35, 6.224, 5.084], [7.7, 4.669, 0.868], [5.548, 0.797, 5.747], [3.229, 9.019, 2.551], [8.632, 0.301, 4.127], [7.354, 8.771, 9.642], [0.133, 0.984, 5.618], [7.739, 0.716, 9.777], [4.293, 7.461, 0.23], [8.154, 7.382, 7.415], [9.228, 7.026, 0.63], [3.273, 10.207, 5.236], [9.779, 2.541, 3.634], [0.964, 6.328, 1.5], [3.463, 5.135, 5.251], [0.716, 8.908, 0.835], [6.199, 3.658, 9.273], [5.898, 3.947, 6.398], [10.082, 5.057, 2.979], [0.907, 7.096, 9.515], [1.512, 4.545, 9.629], [3.003, 9.249, 9.194], [4.823, 2.173, 7.703], [2.197, 2.715, 6.688], [2.556, 7.277, 4.12], [7.557, 1.719, 7.406], [6.662, 6.926, 1.55], [9.825, 5.518, 8.269], [9.539, 0.075, 7.802], [8.357, 8.249, 4.091], [1.57, 5.738, 7.255], [8.197, 4.758, 6.474], [7.576, 4.076, 4.106], [0.544, 0.295, 2.94], [6.566, 2.536, 1.304], [0.804, 3.959, 5.165], [5.415, 10.326, 0.261], [7.284, 6.243, 9.566], [10.111, 3.025, 1.051], [1.585, 10.057, 7.451], [9.05, 9.682, 1.831], [2.544, 4.678, 2.759], [5.89, 10.347, 8.171], [10.453, 0.796, 0.295], [9.604, 2.354, 9.277], [4.643, 0.686, 3.39], [3.456, 7.259, 6.788], [2.214, 2.234, 4.343], [0.063, 7.375, 3.368], [2.702, 0.566, 1.055], [6.65, 9.637, 2.726], [3.101, 2.68, 10.514], [5.434, 8.787, 4.85], [5.653, 7.588, 8.038], [2.292, 0.992, 9.202]], "Si": [[4.829, 10.249, 4.672], [3.134, 5.621, 6.806], [5.027, 6.439, 1.249], [10.519, 10.225, 1.452], [8.153, 9.621, 3.169], [0.123, 10.236, 6.667], [6.533, 10.169, 9.676], [7.101, 7.543, 8.648], [6.222, 3.847, 0.414], [0.85, 5.654, 8.709], [0.301, 7.383, 0.463], [3.225, 5.733, 3.753], [6.903, 4.74, 5.395], [6.042, 1.136, 7.259], [10.067, 1.056, 4.111], [8.992, 6.056, 7.016], [7.815, 6.259, 0.555], [9.848, 7.806, 4.748], [8.668, 1.244, 8.549], [5.274, 3.8, 7.921]]}}, "structure_relaxed_by_dft": {"cubic_cell_side_angstrom": 10.502, "positions_angstrom": {"B": [[1.662, 2.983, 5.414], [3.374, 7.826, 3.104], [10.053, 2.144, 0.09], [2.714, 1.398, 0.008], [2.278, 10.217, 8.639], [0.162, 6.194, 2.644]], "Mg": [[5.852, 0.805, 1.889], [2.484, 3.09, 8.573], [0.933, 3.519, 3.073], [2.878, 4.449, 0.699], [9.472, 4.32, 4.767], [8.487, 3.459, 2.261], [2.229, 8.555, 5.798], [3.522, 1.634, 5.816], [5.319, 7.436, 6.176], [6.341, 7.568, 3.536], [3.868, 7.51, 8.812], [3.645, 9.341, 0.608], [2.657, 0.488, 3.101]], "N": [[4.934, 4.826, 0.834], [0.141, 8.849, 5.689], [4.35, 6.73, 2.839], [3.933, 4.794, 8.02]], "O": [[9.671, 6.369, 5.558], [6.325, 6.208, 5.074], [7.702, 4.655, 0.859], [5.553, 0.797, 5.73], [3.228, 9.011, 2.559], [8.602, 0.284, 4.129], [7.343, 8.754, 9.629], [0.124, 0.989, 5.617], [7.723, 0.73, 9.77], [4.272, 7.438, 0.238], [8.144, 7.377, 7.391], [9.211, 7.02, 0.615], [3.266, 10.194, 5.231], [9.737, 2.533, 3.625], [0.967, 6.315, 1.485], [3.458, 5.108, 5.242], [0.728, 8.89, 0.828], [6.195, 3.635, 9.252], [5.87, 3.913, 6.372], [10.04, 5.05, 2.96], [0.905, 7.079, 9.47], [1.509, 4.522, 9.607], [2.994, 9.229, 9.185], [4.803, 2.162, 7.687], [2.196, 2.72, 6.662], [2.547, 7.26, 4.126], [7.547, 1.728, 7.394], [6.653, 6.912, 1.545], [9.786, 5.487, 8.254], [9.52, 0.072, 7.807], [8.328, 8.211, 4.078], [1.55, 5.698, 7.224], [8.159, 4.74, 6.459], [7.552, 4.063, 4.083], [0.539, 0.289, 2.944], [6.583, 2.522, 1.308], [0.799, 3.958, 5.125], [5.395, 10.301, 0.273], [7.265, 6.223, 9.531], [10.14, 3.031, 1.07], [1.586, 10.031, 7.432], [9.025, 9.656, 1.826], [2.53, 4.673, 2.741], [5.883, 10.324, 8.156], [10.42, 0.797, 0.296], [9.591, 2.373, 9.263], [4.633, 0.712, 3.386], [3.433, 7.24, 6.779], [2.205, 2.223, 4.314], [0.067, 7.363, 3.354], [2.68, 0.563, 1.065], [6.617, 9.602, 2.717], [3.107, 2.677, 10.497], [5.414, 8.762, 4.834], [5.632, 7.574, 8.021], [2.278, 1.0, 9.181]], "Si": [[4.821, 10.23, 4.657], [3.12, 5.599, 6.792], [5.018, 6.419, 1.252], [10.497, 10.2, 1.451], [8.123, 9.589, 3.16], [0.121, 10.21, 6.66], [6.52, 10.152, 9.665], [7.084, 7.531, 8.624], [6.223, 3.83, 0.415], [0.839, 5.624, 8.682], [0.307, 7.371, 0.446], [3.217, 5.716, 3.747], [6.87, 4.717, 5.375], [6.035, 1.137, 7.242], [10.031, 1.05, 4.11], [8.962, 6.034, 6.998], [7.801, 6.247, 0.544], [9.823, 7.784, 4.736], [8.655, 1.253, 8.542], [5.259, 3.789, 7.907]]}}, "run_times": ["melt and quench on the learned potential PET-MAD-S 1.6 (with VASP's single points, to correct its pressure), 6 runs (97 to 104 atoms): 5,270 to 7,382 s each on 4 vCPUs (AMD EPYC).", "r²SCAN+rVV10 relaxation in VASP, 6 runs (97 to 104 atoms): 230 to 610 s each on 16 vCPUs (AMD EPYC).", "r²SCAN response to a field in VASP, 4 runs (97 to 99 atoms): 897 to 1,469 s each on 16 vCPUs (AMD EPYC).", "r²SCAN+rVV10 force constants in VASP, 4 runs (97 to 99 atoms): 308 to 600 s each on 16 vCPUs (AMD EPYC, Intel Xeon).", "r²SCAN+rVV10 elastic constants in VASP, 6 runs (97 to 104 atoms): 604 to 1,084 s each on 16 vCPUs (AMD EPYC, Intel Xeon).", "HSE06 levels in VASP, 4 runs (97 to 99 atoms): 82 to 151 s each on 16 vCPUs (AMD EPYC, Intel Xeon).", "r²SCAN optical spectrum in VASP, 4 runs (97 to 99 atoms): 437 to 577 s each on 16 vCPUs (AMD EPYC).", "r²SCAN response to a field in VASP (again, by damped steps, as the Born charges had missed their sum rule) (99 atoms): 2,113 s on 16 vCPUs (AMD EPYC)."]}